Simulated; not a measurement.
{"formula": "GdPaMn4Si4", "space_group": "P4/mmm", "property": "electric field gradients and quadrupole couplings", "method": {"name": "r²SCAN", "program": "dft", "known_error": "In our tests on 74 crystals, none a known magnet or with a U, 83 quadrupole couplings lay typically 10% from the measured ones, but small ones can be far off, and in four salts with nearly degenerate d orbitals Fe's Mössbauer splittings were mostly 1.6 to 3 times too large."}, "notes": ["The gradients are for atoms at rest. Vzz is the tensor's principal value of largest size. A coupling is the size of eQVzz/h, for the isotope's tabulated quadrupole moment Q (Stone, IAEA, INDC(NDS)-0833, 2021). A site's number counts its element's sites in the structure's order.", "Spin–orbit coupling is left out, which can move the gradients at and beside Gd and Pa. In our tests it moved some heavy elements' by next to nothing, and Bi's in Bi₂Se₃ by over half.", "The gradient at Gd is less sure than the known error says: in our tests on three metals, Gd's was 0.4 to 1.6 times the measured one.", "The remaining notes are on the crystal's structure and ground state.", "Few compounds of Pa have been made, so a missing competing phase is likelier than usual.", "DFT can miss strong correlation in the 5f bands of protactinium, so the real states at the Fermi level may be quite different.", "r²SCAN can give a metal moments that are too large, or that the real one lacks, and can choose the wrong order.", "r²SCAN's large moments on Mn made several metals' volumes over 5% too large in our tests."], "caution": "Some of these results are doubtful; see the notes after them.", "values": {"sites": {"Gd": {"Vzz_1e21_V_per_m2": -3.54, "asymmetry": 0.81, "isotope": "155Gd", "quadrupole_coupling_size_MHz": 109, "highest_NQR_line_MHz": 60.0}, "Pa": {"Vzz_1e21_V_per_m2": null}, "Mn": {"Vzz_1e21_V_per_m2": -1.76, "asymmetry": 0.65, "isotope": "55Mn", "quadrupole_coupling_size_MHz": 14.0, "highest_NQR_line_MHz": 3.93}, "Si1": {"Vzz_1e21_V_per_m2": 2.25, "asymmetry": 0.04}, "Si2": {"Vzz_1e21_V_per_m2": 2.66, "asymmetry": 0.19}}}, "structure": {"cell": {"a": 3.964, "c": 10.611}, "sites": [["Gd", "1a", 0, 0, 0], ["Pa", "1d", 0.5, 0.5, 0.5], ["Mn", "4i", 0, 0.5, 0.2525], ["Si", "2g", 0, 0, 0.3887], ["Si", "2h", 0.5, 0.5, 0.1162]], "relaxed_in": "r²SCAN", "starting_structure": "a calculated one, made by putting other elements into a structure from the Materials Project or the Crystallography Open Database and relaxing it with the learned potential PET-OMat"}, "ground_state": {"method": "r²SCAN", "program": "dft", "energy_above_hull_meV_per_atom": 0, "magnetic_order": "ferrimagnetic", "kind_of_order_is_decided_in_this_method": false}, "notes_on_the_results": {"notes": ["In 10²¹ V/m², Vzz comes out as +6.56 (asymmetry 0.07) at Pa. That isn't given as a value, since the f shell may be partly filled, and this calculation can't be relied on for which of its orbitals are filled.", "By Löwdin's projections, Mn's d orbitals hold 5.69 electrons, and dxy + dx²−y² − (dxz + dyz)/2 − dz² is −0.13, with z along the axis of Vzz. These counts move charge from anions to cations, so they compare only between sites with like neighbours, and to about 0.03 electron. A positive imbalance makes Vzz more positive, but uneven p orbitals, which aren't counted, often outweigh it.", "At Gd, Si1 and Si2, a coarser mesh of k-points may change the gradient by up to a quarter, or by 0.04 × 10²¹ V/m² where it is small.", "The gradients are those of the magnetic state, whose order, uneven filling of the orbitals or slight distortion can give a site a gradient or an asymmetry that the structure's symmetry forbids. Where it makes a site's atoms differ, the largest is given. Vzz runs from ±1.39 to 1.76 at Mn. An NQR line leaves out the hyperfine field of that order, which would split it.", "Where the asymmetry is near 1, Vzz's sign and axis say little.", "The remaining notes are on the crystal's structure and ground state.", "The magnetic order is undecided, since most of the net moment is that of Gd spins, alone or in chains or layers, on which the other spins' couplings largely cancel, and no order was obtained that differs only in that these alternate."]}, "run_times": {"this_property": ["r²SCAN single point with electric field gradients, 2 runs (10 atoms, spin-polarised): 99 s (1,170 k-points) and 2.6 min (2,496 k-points) on 16 vCPUs (Intel Xeon).", "r²SCAN single point (10 atoms, 648 k-points, spin-polarised): 41 s on 16 vCPUs (Intel Xeon).", "Together these used 79 vCPU-minutes."]}}